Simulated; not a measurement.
{"formula": "Ca2Au3Zn5", "space_group": "P-4m2", "property": "Mössbauer parameters", "of": {"nucleus": "197Au"}, "method": {"name": "r²SCAN", "program": "dft", "known_error": "Those of linear gold(I) were 11 to 38% too small, and those of square-planar gold(III) up to 1.9 mm/s off, most of all where the measured one is near zero."}, "notes": ["Spin–orbit coupling is left out, which can move the gradients at and beside Au. In our tests it moved some heavy elements' by next to nothing, and Bi's in Bi₂Se₃ by over half.", "The line was fitted to shifts from −1.47 to +2.45 mm/s, so one outside that range may be further off."], "structure": {"cell": {"a": 4.026, "c": 11.996}, "sites": [["Ca", "2g", 0, 0.5, 0.2575], ["Au", "1a", 0, 0, 0], ["Au", "2g", 0, 0.5, 0.8413], ["Zn", "1b", 0.5, 0.5, 0], ["Zn", "1c", 0.5, 0.5, 0.5], ["Zn", "1d", 0, 0, 0.5], ["Zn", "2g", 0, 0.5, 0.6301]], "relaxed_in": "r²SCAN", "starting_structure": "a calculated one from the Alexandria database"}, "values": {"sites": {"Au1": {"isomer_shift_mm_per_s": null, "quadrupole_splitting_mm_per_s": 0.13, "Vzz_1e21_V_per_m2": 1.27, "asymmetry": 0, "Vzz_axis": "along c"}, "Au2": {"isomer_shift_mm_per_s": null, "quadrupole_splitting_mm_per_s": -2.67, "Vzz_1e21_V_per_m2": -24.6, "asymmetry": 0.36, "Vzz_axis": "along c (towards a neighbouring Zn)"}}}, "ground_state": {"method": "r²SCAN", "program": "dft", "energy_above_hull_meV_per_atom": 93, "magnetic_order": "none"}, "notes_on_the_results": {"notes": ["The parameters are for atoms at rest. Velocities are for the γ ray of 77.3 keV. The splitting has the sign of eQVzz, for the ground level's tabulated quadrupole moment Q of +547 mb (Stone, IAEA, INDC(NDS)-0833, 2021). A site's number counts its element's sites in the structure's order.", "At Au1 the isomer shift comes out as +2.86 mm/s.", "At Au2 the isomer shift comes out as +5.26 mm/s.", "By Löwdin's projections in the DFT code, Au1's d orbitals hold 9.79 electrons, and dxy + dx²−y² − (dxz + dyz)/2 − dz² is +0.01, with z along the axis of Vzz; Au2's d orbitals hold 9.74 electrons, and dxy + dx²−y² − (dxz + dyz)/2 − dz² is +0.02, with z along the axis of Vzz. These counts move charge from anions to cations, so they compare only between sites with like neighbours, and to about 0.03 electron. A positive imbalance makes Vzz more positive, but uneven p orbitals, which aren't counted, often outweigh it.", "The isomer shift is against a source in Pt, from the density at the nucleus by a straight line that is fitted to the measured shifts of 12 sites. It misses those by nearly a fifth of their range, so the shift isn't given as a value."]}, "run_times": {"this_property": ["r²SCAN single point with electric field gradients (10 atoms, 2,000 k-points): 2.4 min on 4 vCPUs (Intel Xeon).", "r²SCAN single point with electric field gradients on a coarser k-mesh as a check (10 atoms, 968 k-points): 60 s on 4 vCPUs (Intel Xeon).", "r²SCAN single point (10 atoms, 432 k-points): 61 s on 4 vCPUs (Intel Xeon).", "Together these used 18 vCPU-minutes."]}}